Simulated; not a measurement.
{"formula": "TiRh", "space_group": "P4/mmm", "property": "sound speeds, the Debye temperature, and rough estimates of the thermal conductivity", "method": {"name": "Christoffel's equation for sound, starting from the crystal as relaxed in RPBE", "program": "dft", "run_in": "RPBE", "by_quantity": ["Debye temperature, longitudinal speed of sound, transverse speed of sound: RPBE, from the elastic constants"], "in_general": "The elastic constants, from strained cells in the ground state's own method, give the speeds and the Debye temperature. Cahill's model gives the conductivity of a glass, and Slack's formula a rough one for the crystal, with no scattering calculated and the anharmonicity guessed from Poisson's ratio. In our test on 51 measured crystals, with r²SCAN's elastic constants, Slack's was typically off by a factor of 2.6, either way. The ground state's own program gives the stresses. Our own scripts fit the elastic constants to them, and apply the published formulas."}, "values": {"longitudinal_sound_speed_of_a_polycrystal_in_km/s": 5.44, "shear_sound_speed_of_a_polycrystal_in_km/s": 2.41, "Debye_mean_of_the_sound_speeds_in_km/s": 2.71, "highest_sound_speed_in_any_direction_in_km/s": 5.49, "lowest_sound_speed_in_any_direction_in_km/s": 2.24, "acoustic_impedance_of_a_polycrystal_in_MRayl": 44.4, "Debye_temperature_from_the_elastic_constants_in_K": 325, "least_lattice_thermal_conductivity_at_300_K_by_Cahill's_model_in_W/(m_K)": 0.83, "lattice_thermal_conductivity_at_300_K_by_Slack's_formula_in_W/(m_K)": null}, "structure": {"cell": {"a": 2.989, "c": 3.426}, "sites": [["Ti", "1a", 0, 0, 0], ["Rh", "1d", 0.5, 0.5, 0.5]], "relaxed_in": "RPBE", "starting_structure": "a calculated one from the Materials Project"}, "notes_on_the_results": {"notes": ["Sound, from the elastic constants by the DFT code's RPBE: in a polycrystal 5.44 km/s lengthwise and 2.41 in shear, from a bulk modulus of 178 GPa, a shear modulus of 47.3 GPa and a density of 8.18 g/cm³. Its acoustic impedance is 44.4 MRayl.", "The three waves' speeds in km/s are 5.47, 2.44 and 2.35 along a; 5.39, 2.44 and 2.44 along c. Over all directions they range from 2.24 to 5.49.", "Debye temperature: 325 K, from a mean speed of 2.71 km/s, which is over the single crystal's directions and weights the slowest waves most.", "Cahill's model gives 0.83 W/(m K) at 300 K for the conductivity that its lattice would have as a glass, which is roughly the least that it could have.", "In RPBE it is a metal, whose electrons carry and scatter heat, so Slack's estimate is left out."]}, "run_times": {"this_calculation": ["RPBE relaxation in a fixed cell for the elastic constants, 4 runs (2 atoms, 17,496 k-points, 1 step): 4 to 9 s each on 16 vCPUs (AMD EPYC), summing to 25 s."]}}